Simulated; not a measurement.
{"formula": "Li2Sn3Br8", "space_group": "C2/m", "property": "band gap", "method": {"name": "HSE06, without phonons or spin–orbit coupling, but for the values that name the coupling", "program": "dft", "known_error": "In our tests on 31 oxides and halides of Zn, Cd, Ga, In, Ge, Sn or Sb, HSE06's gap was nearly always narrower than the measured one, by 0.55 eV on average."}, "notes": ["The change that spin–orbit coupling makes to the gap is from HSE06 made self-consistent with it.", "Coordinates of k are in the reciprocal axes of the conventional cell."], "values": {"band_gap_eV": 3.14, "gap_type": "direct", "valence_top_at": "zone-boundary point k = (1, 0, 0)", "conduction_bottom_at": "zone-boundary point k = (1, 0, 0)", "least_direct_gap_eV": 3.14, "band_gap_with_spin_orbit_eV": 3.09, "least_direct_gap_with_spin_orbit_eV": 3.09}, "structure": {"cell": {"a": 13.878, "b": 8.561, "c": 7.361, "beta": 110.79}, "sites": [["Li", "4i", 0.3365, 0, 0.8914], ["Sn", "2a", 0, 0, 0], ["Sn", "4h", 0, 0.2604, 0.5], ["Br", "4i", 0.1363, 0, 0.7631], ["Br", "4i", 0.3697, 0, 0.2584], ["Br", "8j", 0.1276, 0.2507, 0.2523]], "relaxed_in": "r²SCAN+rVV10", "starting_structure": "a calculated one from the Alexandria database"}, "ground_state": {"method": "r²SCAN+rVV10", "program": "dft", "energy_above_hull_meV_per_atom": 58, "band_gap_eV": 2.67, "band_gap_with_spin_orbit_eV": 2.61, "magnetic_order": "none"}, "run_times": {"this_property": ["HSE06 single point with band energies (13 atoms, 3×3×3 k-mesh, bands at 6 k-points): 22 s on 16 vCPUs (Intel Xeon).", "HSE06 single point (13 atoms, 8 k-points): 14 s on 16 vCPUs (Intel Xeon).", "HSE06+SOC single point (13 atoms, 8 k-points): 71 s on 16 vCPUs (Intel Xeon).", "Together these used 29 vCPU-minutes."]}}